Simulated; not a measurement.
{"formula": "Sn(BF4)2", "space_group": "C2/m", "property": "lattice thermal conductivity", "of": {"temperature_K": 300}, "method": {"name": "harmonic phonons by finite displacements in r²SCAN+rVV10", "program": "Our DFT code for the forces and phonopy 4.13 for the interpolation, with our own scripts for the force constants and sums", "known_error": "In our tests of r²SCAN, 11 of 136 crystals with a measured structure had an imaginary mode, and in 7 crystals whose lowest mode was at 20i to 73i cm⁻¹, VASP's lay within 9 cm⁻¹ of it."}, "notes": ["Wavevectors q are in the reciprocal axes of the conventional cell.", "The values leave out spin–orbit coupling.", "The remaining notes are on the crystal's structure and ground state.", "The gap of a halide in r²SCAN+rVV10 is typically 25 to 35% too narrow, by our tests."], "caution": "Some of these results are doubtful; see the notes after them.", "values": {"conductivity_W_per_m_K": null}, "structure": {"cell": {"a": 9.381, "b": 4.92, "c": 6.024, "beta": 113.25}, "sites": [["Sn", "2a", 0, 0, 0], ["B", "4i", 0.2057, 0, 0.6922], ["F", "4i", 0.1634, 0, 0.4424], ["F", "4i", 0.3686, 0, 0.8103], ["F", "8j", 0.1459, 0.2293, 0.7634]], "relaxed_in": "r²SCAN+rVV10", "starting_structure": "a calculated one from the Alexandria database"}, "ground_state": {"method": "r²SCAN+rVV10", "program": "our DFT code", "energy_above_hull_meV_per_atom": 0, "magnetic_order": "none"}, "notes_on_the_results": {"notes": ["No conductivity was calculated, since the Boltzmann equation needs every phonon to be real.", "There are imaginary modes at 6 of the 6 wavevectors that were calculated. The lowest calculated mode is 84i cm⁻¹ at q = (1, 0, 1/2). It has 50% of its kinetic energy on F and 49% on Sn, and moves the atoms mostly along b. F moves furthest. So the crystal would distort at 0 K, unless zero-point motion prevents it. Heat can make such a structure stable, which harmonic phonons can't show."]}, "run_times": {"this_property": ["Our DFT code, r²SCAN+rVV10 single point, 23 runs (11 atoms, 96 k-points): 11 to 22 s each on 4 vCPUs, summing to 5.3 min.", "Our DFT code, r²SCAN+rVV10 single point, 69 runs (22 atoms, 48 k-points): 7 to 12 s each on 16 vCPUs (AMD EPYC), summing to 10 min.", "Our DFT code, r²SCAN DFPT permittivity and Born charges with their ground state (11 atoms, 72 k-points, further k-points of its own for the field's response): 7 s on 16 vCPUs (AMD EPYC).", "phonopy, phonon spectrum and thermal properties from given force constants (11 atoms): 17 s on 4 vCPUs (Intel Xeon).", "phonopy, phonon density of states from given force constants (11 atoms): 8 s on 4 vCPUs (Intel Xeon).", "Together these used 3.1 vCPU-hours."]}}